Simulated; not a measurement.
{"step": "CH3OH* → CH3* + OH*", "face": "θ-CuAl₂(001)", "about": "Part of a network of reactions for the thermal atomic layer deposition of CuAl2 on itself. The slab was cut from the crystal at rev-vdW-DF2's lattice (a = 6.044, c = 4.870 Å), and is 7.1 Å thick, with its lowest 55% of atoms held and Al outermost. In rev-vdW-DF2 it had the lowest surface energy of 29 endings of 9 low-index faces that aren't polar, each in its smallest cell, at chemical potentials midway between those of the film's equilibria with its two neighbouring solids. In rev-vdW-DF2's tests of this slab with Cl, CO and an adatom, a finer k-mesh than the energies' moved an energy of adsorption by up to 0.07 eV (5.8%), a wider cell (where the site was the same) by 0.02 eV (1.8%), and more held layers by 0.10 eV (8.0%), where the percentages are of those energies' mean size. The film is taken to be this form of the crystal, though it may grow in another, or be amorphous.", "method": "Plane-wave PAW DFT in our DFT code. rev-vdW-DF2 made the structures and vibrations, from starts that learned potentials proposed, and r²SCAN+rVV10, optB88-vdW and RPBE are single points on those structures. optB88-vdW is close kin to rev-vdW-DF2, so their agreement shows little, and RPBE has no dispersion, so it binds large fragments too weakly. A star marks what is adsorbed. Each fragment is alone in its cell on a clean face, where a film that grows is crowded and rough. Energies are electronic, with no zero-point energy unless they say so. The slab is Al64Cu24, with its lowest 48 atoms held, in a cell of 1.46 nm² by 25 Å, with a dipole correction. Its k-mesh is 3×3 for structures and 3×3 for energies, which are extrapolated from a Gaussian smearing of 0.2 eV. Each energy had a search for lower electronic states. rev-vdW-DF2's also tested for a magnet, and the other methods have spin only where it found one. Wavenumbers are with the slab held still, so by the reduced mass the stretch of a bond to one of its atoms is too low, by up to about half where that atom is much the lighter. Reactants and products are each at their lowest found, and apart, from runs that aren't among those timed here. Free molecules and solids were relaxed in rev-vdW-DF2 too, in cells and meshes of their own, and each method has one cutoff for them and the slab. Atoms count as bonded within 1.22 times the sum of their covalent radii plus 0.1 Å, and hollows of different stacking aren't told apart.", "search": "The learned potential PET-MAD began 18 scans and 40 guesses with the bonds half made, and refined the lowest, which it also tried at 24 other places. Another learned potential climbed from 32 copies of the lowest tops. DFT tried 4 of the lowest paths, and a lower one may exist. Moves between sites and conformers are taken to be faster than the step. One calculator jumped between all these structures, which is the likely cause of any warning on its trajectory's energy.", "known_errors": ["Against 15 barriers of small molecules on Ru, Rh, Ir and NiAl, derived from measurements (three are those of functionals that match molecular beams, one of them RPBE), the mean absolute error was 0.41 eV (46% of the mean size) in rev-vdW-DF2, 0.50 (55%) in r²SCAN+rVV10, 0.35 (39%) in optB88-vdW and 0.16 (18%) in RPBE. On average rev-vdW-DF2 put the 7 from the gas 0.56 eV (77%) too low, the 5 splittings on the surface 0.29 eV (31%) too low and the 3 recombinations 0.28 eV (22%) too high. In rev-vdW-DF2, 29 differences between them of over 0.2 eV (0.87 on average) were 58% off, and 86% had the right sign. So rev-vdW-DF2 missed our pass mark (0.2 eV and 25%, with differences under 50% off and 85% right in sign). RPBE met it. Trends between faces are barely tested. No measured case had a halogen, a precursor or a large ligand, or was on Mo or a silicide.", "A random 162 steps were searched again on PET-MAD alone, about three times as hard and from another seed. In rev-vdW-DF2 its top was over 0.1 eV lower (about 14% of a typical barrier) in 24, and that much higher in 11. Only 10 of the lower ones were converged saddles that lead to the products, and those were at most 0.5 eV lower.", "As a test of the program alone, VASP made r²SCAN+rVV10 single points on the same structures for 1099 steps of smaller fragments without spin. Its barriers differed from our DFT code's by a mean 0.004 eV (0.6% of their mean size), and by at most 0.03."], "outcome": "The top is a saddle that was converged on DFT's forces, with a negative curvature along its mode. DFT relaxations from its two sides gave the structures before and after it. Those could stop at 0.05 eV/Å, so either may be a shelf and no true minimum.", "top_above_the_reactants_eV": {"rev-vdW-DF2": 1.14, "r²SCAN+rVV10": 1.17, "optB88-vdW": 1.04, "RPBE": 1.03, "range": "0.14 eV, 13% of their mean size (0.13 eV without RPBE)"}, "top_above_the_free_molecule_eV": {"rev-vdW-DF2": 0.34, "r²SCAN+rVV10": 0.26, "optB88-vdW": 0.21, "RPBE": 0.69, "range": "0.48 eV, 128% of their mean size (0.13 eV without RPBE)", "signs": "agree"}, "reaction_energy_eV": {"rev-vdW-DF2": -1.68, "r²SCAN+rVV10": -1.88, "optB88-vdW": -1.78, "RPBE": -1.65, "range": "0.23 eV, 13% of their mean size (0.20 eV without RPBE)", "signs": "agree"}, "rates": {"about": "By transition-state theory, at kT/h over the highest in free energy of the top and the two sides, with no tunnelling, diffusion or count of equivalent paths. Where two fragments meet, a constant is per site, and is to be multiplied by both coverages. The adsorbate's atoms vibrate harmonically on a rigid slab, with imaginary modes and those under 50 cm⁻¹ raised to that, which understates the entropy of what is loosely bound.", "°C": [200, 300, 400], "forward": {"rev-vdW-DF2_zero_point_change_to_the_top_eV": -0.17, "rev-vdW-DF2_prefactor_over_the_top_at_300_°C_per_s": "9.6e+13", "log10_rate_constant_per_s": {"rev-vdW-DF2": [3.5, 5.4, 6.9], "r²SCAN+rVV10": [3.2, 5.2, 6.7], "optB88-vdW": [4.5, 6.3, 7.6], "RPBE": [4.7, 6.4, 7.7], "range": [1.5, 1.2, 1.0], "range_without_RPBE": [1.3, 1.1, 0.9]}}, "backward": {"rev-vdW-DF2_zero_point_change_to_the_top_eV": -0.06, "rev-vdW-DF2_prefactor_over_the_top_at_300_°C_per_s": "6.4e+13", "log10_rate_constant_per_s": {"rev-vdW-DF2": [-15.7, -10.5, -6.8], "r²SCAN+rVV10": [-18.1, -12.4, -8.4], "optB88-vdW": [-15.7, -10.5, -6.8], "RPBE": [-14.2, -9.2, -5.7], "range": [3.9, 3.2, 2.7], "range_without_RPBE": [2.4, 1.9, 1.6]}}, "from_the_gas": {"about": "Of an ideal gas that is trapped at every collision, and then either leaves or takes this step, on 15 sites a nm².", "collisions_per_site_and_s_at_10_Pa": [14000.0, 13000.0, 12000.0], "log10_chance_per_collision": {"rev-vdW-DF2": [-4.9, -4.2, -3.7], "r²SCAN+rVV10": [-4.0, -3.5, -3.1], "optB88-vdW": [-3.5, -3.1, -2.8], "RPBE": [-8.7, -7.3, -6.4], "range": [5.2, 4.2, 3.6], "range_without_RPBE": [1.4, 1.1, 0.9]}}}, "in_rev-vdW-DF2": {"apart": {"CH3OH*": "O to 1 Al", "CH3*": "C to 1 Al", "OH*": "O to 2 Al"}, "along_the_path": {"before": {"eV_against_the_top_on_the_structures_mesh": -1.01, "parting_C1–O5_Å": 1.46, "bonded": "O to 1 Al"}, "top": {"eV_against_the_top_on_the_structures_mesh": 0.0, "parting_C1–O5_Å": 2.14, "bonded": "O to 1 Al"}, "after": {"eV_against_the_top_on_the_structures_mesh": -2.38, "parting_C1–O5_Å": 3.36, "bonded": "C to 1 Al; O to 1 Al"}}, "at_the_top": {"bonds_to_the_slab_Å": {"O5–Al(s)": [1.81]}, "own_bonds_Å": {"C1–H2": 1.09, "C1–H3": 1.09, "C1–H4": 1.09, "O5–H6": 0.97}, "bader_charge_e": -0.61, "bader_charges_e": {"C1": 0.01, "H2": 0.04, "H3": 0.05, "H4": 0.04, "O5": -1.29, "H6": 0.54}, "work_function_eV": {"clean": 4.06, "with_it": 3.85}, "moment_of_the_cell_μB": 0.59, "largest_move_of_a_slab_atom_Å": 0.43, "wavenumbers_cm-1": "322i 47 76 86 103 127 255 418 522 533 759 818 1362 1364 3023 3188 3205 3661", "structure_Å": "C1 0.00 0.00 3.44; H2 0.73 -0.66 2.97; H3 0.06 1.06 3.23; H4 -0.50 -0.33 4.34; O5 -1.66 -0.38 2.14; H6 -2.16 -1.06 2.64; Al(s) -1.83 -0.54 0.35"}}, "notes": ["No barrier was sought between the gas and its adsorbed state."], "run_times": ["a search for a fragment's poses with the learned potential PET-MAD (94 atoms): 184 s on 16 vCPUs (AMD EPYC).", "a search for a step's saddles with the learned potential PET-MAD (94 atoms): 1,422 s on 16 vCPUs (Intel Xeon).", "rev-vdW-DF2 search for a saddle and its ends in our DFT code, with the learned potential PET-MAD choosing the steps, 3 runs (94 atoms): 808 to 1,305 s each on 16 vCPUs (AMD EPYC).", "rev-vdW-DF2 relaxation of a slab in our DFT code (88 atoms): 45 s on 16 vCPUs (AMD EPYC).", "rev-vdW-DF2 single point on a slab in our DFT code, with a search for lower electronic states, 4 runs (88 to 94 atoms): 29 to 350 s each on 16 vCPUs (AMD EPYC).", "r²SCAN+rVV10 single point on a slab in our DFT code, with a search for lower electronic states, 3 runs (88 to 94 atoms): 112 to 419 s each on 16 vCPUs (AMD EPYC).", "optB88-vdW single point on a slab in our DFT code, with a search for lower electronic states, 3 runs (88 to 94 atoms): 32 to 187 s each on 16 vCPUs (AMD EPYC).", "RPBE single point on a slab in our DFT code, with a search for lower electronic states, 3 runs (88 to 94 atoms): 34 to 133 s each on 16 vCPUs (AMD EPYC).", "searches for saddles and their ends with a learned potential, and not DFT (94 atoms): 70 s on one shared H100.", "rev-vdW-DF2 force constants of an adsorbate by finite differences in our DFT code, 2 runs (94 atoms): 675 to 1,183 s each on 16 vCPUs (AMD EPYC)."]}